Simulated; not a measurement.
{"formula": "NaSr2LaSe4", "space_group": "P2/m", "property": "Bader charges", "method": {"name": "r²SCAN+rVV10, with Bader's analysis of the density", "program": "our DFT code", "known_error": "In our tests on over 100 crystals, our DFT code's and VASP's mean charges of an element differed by 0.01 e in the median, and by about 0.3 e at most, in perchlorates, where our DFT code's match a calculation with all the electrons."}, "notes": ["A Bader charge is not an oxidation state: in a salt it's usually smaller, and in an alloy it also counts how the atoms share the space.", "Our own script averages the atoms' charges, and gives any maximum of the density on a bond between two like atoms of a non-metal or metalloid to those atoms.", "The remaining notes are on the crystal's structure and ground state.", "The gap in r²SCAN+rVV10 is typically 20 to 30% too narrow, by our tests."], "values": {"mean_charges_e": {"Na": 0.86, "Sr": 1.5, "La": 1.86, "Se": -1.43}, "mean_basin_volumes_Å3": {"Na": 9.8, "Sr": 19.4, "La": 22.3, "Se": 40.6}}, "structure": {"cell": {"a": 7.48, "b": 4.383, "c": 7.514, "beta": 108.89}, "sites": [["Na", "1a", 0, 0, 0], ["Sr", "1f", 0, 0.5, 0.5], ["Sr", "1g", 0.5, 0, 0.5], ["La", "1e", 0.5, 0.5, 0], ["Se", "2m", 0.255, 0, 0.7595], ["Se", "2n", 0.2556, 0.5, 0.2452]], "relaxed_in": "r²SCAN+rVV10", "starting_structure": "a calculated one from the Alexandria database"}, "ground_state": {"method": "r²SCAN+rVV10", "program": "our DFT code", "energy_above_hull_meV_per_atom": 25, "magnetic_order": "none"}, "run_times": {"this_property": ["Our DFT code, r²SCAN+rVV10 single point with Bader charges (8 atoms, 168 k-points): 38 s on 4 vCPUs (Intel Xeon)."]}}